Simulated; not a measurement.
{"material": "CuAu(101) on ReO₃(110) (rhenium trioxide structure)", "family": "metal films on metallic oxides", "design": {"metal": "CuAu(101)", "substrate": "ReO3(110)"}, "interface": "CuAu(101) on ReO₃(110) (rhenium trioxide structure)", "metal_structure": "L1₀", "model": "A clean film on a clean face, at 0 K. It is strained to a common cell with at least six of its atoms to a layer, and never to a smaller one or a multiple of that, even where the two lattices match, so it usually meets the face at many different sites. The work of adhesion is the work to part them, or twice the metal's surface energy if that is less. The contact angle follows from it by the Young–Dupré equation.", "method": "r²SCAN+rVV10 with PAW at 450 eV, in the DFT code. The learned potential PET-MAD searched for the face's reconstruction and the film's placing, and DFT relaxed the lowest that it found, with the ceramic's lower half held and the film's outer layers rigid. There is no dipole correction. The ceramic's surface energy is that of the lowest reconstruction that PET-MAD found in short searches of the face's smallest cell and of larger ones, by r²SCAN+rVV10, with its own PAW datasets and a smooth cutoff centred on 540 eV. It was relaxed on the slab's top, and the underside's share was taken off, so that the value is for a slab with it on both faces. A longer search might lower it. Each material's crystal, the ceramic's surface energy, the metal's and an insulator's band edges were calculated once beforehand, and aren't among this design's timed runs. The crystals and edges are from the DFT code, and a surface energy whose method isn't given above is from the DFT code.", "check_against_measurements": {"summary": "No measurement of wetting was found for these crystals, so the values are unchecked. On insulating oxides and halides, the same method's changes were 0.73 J/m² off, against 0.84 for predicting none.", "properties": {}}, "known_limit": "There is no Hubbard U, and no spin unless the metal is a magnet, so the oxide's metal ions at the cut face may be poorly described.", "warnings": ["This face is polar, so half of its outermost plane was moved to the slab's other side. A real one may be compensated otherwise.", "The film is perfectly ordered, and none of its elements is let gather at a face. Its contact angle is only formal."], "caution": "Some of these results are doubtful; see the notes after them.", "work_of_adhesion_J_per_m2": null, "work_to_part_J_per_m2": null, "work_to_part_before_sides_relax_J_per_m2": null, "work_to_part_by_PET_MAD_J_per_m2": null, "given_back_as_sides_relax_J_per_m2": null, "contact_angle_degrees": null, "metal_surface_energy_J_per_m2": 1.41, "ceramic_surface_energy_mean_of_both_faces_J_per_m2": 0.85, "first_layer_above_highest_ceramic_atom_angstrom": 1.97, "first_layer_to_nearest_ceramic_atom": {"Au–O": {"least_angstrom": 2.54, "mean_angstrom": 2.92, "film_atoms": 8, "film_atoms_near_the_least": 4, "near_means_within_angstrom": 0.35}, "Au–Re": {"least_angstrom": 4.09, "mean_angstrom": 4.32, "film_atoms": 8, "film_atoms_near_the_least": 6, "near_means_within_angstrom": 0.35}, "Cu–O": {"least_angstrom": 1.91, "mean_angstrom": 2.61, "film_atoms": 8, "film_atoms_near_the_least": 4, "near_means_within_angstrom": 0.35}, "Cu–Re": {"least_angstrom": 3.58, "mean_angstrom": 4.07, "film_atoms": 8, "film_atoms_near_the_least": 4, "near_means_within_angstrom": 0.35}}, "in_the_top_angstrom_of_a_cell_of_the_bare_face": "1 O, for the reconstruction under the film", "area_angstrom2": 98.9, "film_principal_strains": [-0.0024, -0.0396], "angle_as_laid_between_film_shortest_in_plane_bond_and_face_shortest_repeat_degrees": 14.4, "k_mesh": [3, 3, 1], "crystals": ["ReO₃ is indexed in Pm-3m, with a = 3.740 Å, as DFT relaxed it. It started from the Crystallography Open Database's entry 1010031, which PET-MAD relaxed first.", "CuAu is indexed in P4/mmm, with a = 2.845 Å, c = 3.533 Å, as DFT relaxed it. It started from the Crystallography Open Database's entry 9004223, which PET-MAD relaxed first."], "structure_relaxed_by_PET_MAD": {"cell_angstrom": [[-5.29, -7.481, 0.0], [10.579, -3.74, 0.0], [0.0, 0.0, 31.139]], "elements": ["O", "O", "O", "O", "O", "Re", "Re", "Re", "Re", "Re", "O", "O", "O", "O", "O", "O", "O", "O", "O", "O", "O", "O", "O", "O", "O", "Re", "Re", "Re", "Re", "Re", "O", "O", "O", "O", "O", "O", "O", "O", "O", "O", "O", "O", "O", "O", "O", "Re", "Re", "Re", "Re", "Re", "O", "O", "O", "O", "O", "O", "O", "O", "O", "O", "O", "O", "O", "O", "O", "Re", "Re", "Re", "Re", "Re", "O", "O", "O", "O", "O", "O", "O", "O", "O", "O", "Cu", "Cu", "Cu", "Cu", "Cu", "Cu", "Cu", "Cu", "Au", "Au", "Au", "Au", "Au", "Au", "Au", "Au", "Cu", "Cu", "Cu", "Cu", "Cu", "Cu", "Cu", "Cu", "Au", "Au", "Au", "Au", "Au", "Au", "Au", "Au", "Cu", "Cu", "Cu", "Cu", "Cu", "Cu", "Cu", "Cu", "Au", "Au", "Au", "Au", "Au", "Au", "Au", "Au", "Cu", "Cu", "Cu", "Cu", "Cu", "Cu", "Cu", "Cu", "Au", "Au", "Au", "Au", "Au", "Au", "Au", "Au"], "positions_angstrom": [[-0.023, -7.48, 5.5], [10.556, -3.739, 5.5], [-0.023, -3.739, 5.5], [5.267, -7.48, 5.5], [5.267, -3.739, 5.5], [5.3, -7.484, 7.196], [0.01, -7.484, 7.196], [5.3, -3.743, 7.196], [0.01, -3.743, 7.196], [-5.28, -7.484, 7.196], [5.3, -5.611, 7.261], [0.01, -5.611, 7.261], [0.01, -9.351, 7.261], [0.01, -1.871, 7.261], [5.3, -9.351, 7.261], [1.45, -7.48, 8.269], [-3.839, -7.48, 8.269], [1.45, -3.74, 8.269], [6.74, -7.48, 8.269], [6.74, -3.74, 8.269], [3.906, -7.48, 8.324], [-1.383, -7.48, 8.324], [3.906, -3.74, 8.324], [-1.383, -3.74, 8.324], [9.196, -3.74, 8.324], [2.647, -7.48, 9.772], [-2.642, -7.48, 9.772], [2.647, -3.74, 9.772], [-2.642, -3.74, 9.772], [7.937, -3.74, 9.772], [2.643, -5.61, 9.753], [-2.646, -5.61, 9.753], [2.643, -1.87, 9.753], [7.933, -5.61, 9.753], [2.643, -9.35, 9.753], [3.967, -7.481, 11.059], [-1.322, -7.481, 11.059], [3.967, -3.74, 11.059], [-1.322, -3.74, 11.059], [9.257, -3.74, 11.059], [1.322, -7.481, 11.059], [-3.967, -7.481, 11.059], [1.322, -3.74, 11.059], [6.612, -7.481, 11.059], [6.612, -3.74, 11.059], [5.252, -7.489, 12.373], [0.003, -7.482, 12.346], [5.281, -3.738, 12.35], [0.008, -3.746, 12.35], [10.61, -3.734, 12.369], [5.3, -5.614, 12.43], [0.042, -5.613, 12.376], [-0.041, -9.352, 12.379], [-0.011, -1.87, 12.431], [5.291, -9.353, 12.374], [1.249, -7.544, 13.803], [-3.969, -7.45, 13.805], [1.235, -3.738, 13.848], [6.424, -7.554, 13.913], [6.532, -3.645, 13.807], [3.934, -7.518, 13.78], [-1.264, -7.419, 13.792], [4.026, -3.754, 13.824], [-1.27, -3.847, 13.786], [9.405, -3.67, 13.88], [2.559, -7.495, 15.005], [-2.571, -7.47, 14.994], [2.639, -3.742, 14.971], [7.913, -7.468, 14.889], [7.941, -3.756, 14.894], [2.624, -5.624, 14.992], [-2.666, -5.583, 15.092], [2.663, -1.86, 14.98], [7.93, -5.615, 14.651], [2.654, -9.384, 15.102], [1.984, -7.501, 16.694], [-2.046, -7.466, 16.7], [2.616, -3.734, 16.745], [-2.603, -3.444, 16.646], [7.847, -4.056, 16.649], [4.009, -8.892, 18.933], [10.555, -15.87, 18.906], [6.472, -9.805, 18.936], [2.611, -13.1, 17.952], [9.138, -10.759, 18.513], [5.216, -14.053, 18.902], [11.93, -11.691, 18.498], [7.882, -14.96, 18.686], [4.54, -11.511, 18.909], [0.657, -14.663, 18.906], [7.176, -12.404, 18.944], [3.245, -15.685, 18.952], [9.894, -13.305, 18.912], [5.879, -16.621, 18.91], [12.528, -14.237, 18.946], [8.596, -17.515, 18.943], [3.254, -10.96, 21.187], [9.876, -17.989, 21.185], [5.892, -11.913, 21.188], [1.938, -15.202, 21.191], [8.555, -12.851, 21.183], [4.578, -16.118, 21.182], [11.193, -13.792, 21.182], [7.212, -17.056, 21.183], [5.242, -9.326, 21.216], [1.299, -12.615, 21.118], [7.916, -10.293, 21.104], [3.895, -13.53, 21.112], [10.53, -11.211, 20.931], [6.577, -14.485, 21.123], [13.146, -12.115, 21.102], [9.194, -15.402, 21.123], [4.005, -8.622, 23.423], [10.617, -15.635, 23.423], [6.65, -9.557, 23.423], [2.682, -12.83, 23.423], [9.294, -10.492, 23.423], [5.327, -13.765, 23.423], [11.939, -11.428, 23.423], [7.972, -14.7, 23.423], [4.666, -11.194, 23.424], [0.699, -14.467, 23.424], [7.311, -12.129, 23.424], [3.344, -15.402, 23.424], [9.956, -13.064, 23.424], [5.988, -16.337, 23.424], [12.6, -13.999, 23.424], [8.633, -17.272, 23.424], [3.484, -10.278, 25.639], [10.096, -17.291, 25.639], [6.129, -11.213, 25.639], [2.162, -14.486, 25.639], [8.774, -12.148, 25.639], [4.807, -15.421, 25.639], [11.419, -13.083, 25.639], [7.452, -16.356, 25.639], [5.468, -8.641, 25.64], [1.501, -11.914, 25.64], [8.113, -9.576, 25.64], [4.146, -12.849, 25.64], [10.758, -10.512, 25.64], [6.791, -13.784, 25.64], [13.403, -11.447, 25.64], [9.435, -14.72, 25.64]]}, "structure_relaxed_by_DFT": {"cell_angstrom": [[-5.29, -7.481, 0.0], [10.579, -3.74, 0.0], [0.0, 0.0, 31.139]], "elements": ["O", "O", "O", "O", "O", "Re", "Re", "Re", "Re", "Re", "O", "O", "O", "O", "O", "O", "O", "O", "O", "O", "O", "O", "O", "O", "O", "Re", "Re", "Re", "Re", "Re", "O", "O", "O", "O", "O", "O", "O", "O", "O", "O", "O", "O", "O", "O", "O", "Re", "Re", "Re", "Re", "Re", "O", "O", "O", "O", "O", "O", "O", "O", "O", "O", "O", "O", "O", "O", "O", "Re", "Re", "Re", "Re", "Re", "O", "O", "O", "O", "O", "O", "O", "O", "O", "O", "Cu", "Cu", "Cu", "Cu", "Cu", "Cu", "Cu", "Cu", "Au", "Au", "Au", "Au", "Au", "Au", "Au", "Au", "Cu", "Cu", "Cu", "Cu", "Cu", "Cu", "Cu", "Cu", "Au", "Au", "Au", "Au", "Au", "Au", "Au", "Au", "Cu", "Cu", "Cu", "Cu", "Cu", "Cu", "Cu", "Cu", "Au", "Au", "Au", "Au", "Au", "Au", "Au", "Au", "Cu", "Cu", "Cu", "Cu", "Cu", "Cu", "Cu", "Cu", "Au", "Au", "Au", "Au", "Au", "Au", "Au", "Au"], "positions_angstrom": [[-0.023, -7.48, 5.5], [10.556, -3.739, 5.5], [-0.023, -3.739, 5.5], [5.267, -7.48, 5.5], [5.267, -3.739, 5.5], [5.3, -7.484, 7.196], [0.01, -7.484, 7.196], [5.3, -3.743, 7.196], [0.01, -3.743, 7.196], [-5.28, -7.484, 7.196], [5.3, -5.611, 7.261], [0.01, -5.611, 7.261], [0.01, -9.351, 7.261], [0.01, -1.871, 7.261], [5.3, -9.351, 7.261], [1.45, -7.48, 8.269], [-3.839, -7.48, 8.269], [1.45, -3.74, 8.269], [6.74, -7.48, 8.269], [6.74, -3.74, 8.269], [3.906, -7.48, 8.324], [-1.383, -7.48, 8.324], [3.906, -3.74, 8.324], [-1.383, -3.74, 8.324], [9.196, -3.74, 8.324], [2.647, -7.48, 9.772], [-2.642, -7.48, 9.772], [2.647, -3.74, 9.772], [-2.642, -3.74, 9.772], [7.937, -3.74, 9.772], [2.643, -5.61, 9.753], [-2.646, -5.61, 9.753], [2.643, -1.87, 9.753], [7.933, -5.61, 9.753], [2.643, -9.35, 9.753], [3.967, -7.481, 11.059], [-1.322, -7.481, 11.059], [3.967, -3.74, 11.059], [-1.322, -3.74, 11.059], [9.257, -3.74, 11.059], [1.322, -7.481, 11.059], [-3.967, -7.481, 11.059], [1.322, -3.74, 11.059], [6.612, -7.481, 11.059], [6.612, -3.74, 11.059], [5.257, -7.492, 12.371], [0.001, -7.483, 12.34], [5.285, -3.737, 12.351], [0.01, -3.748, 12.351], [10.613, -3.733, 12.37], [5.294, -5.616, 12.427], [0.04, -5.615, 12.36], [-0.044, -9.35, 12.362], [-0.005, -1.868, 12.428], [5.287, -9.353, 12.354], [1.283, -7.553, 13.77], [-3.934, -7.425, 13.777], [1.295, -3.753, 13.792], [6.496, -7.574, 13.851], [6.582, -3.635, 13.76], [3.944, -7.541, 13.791], [-1.27, -7.416, 13.782], [4.031, -3.745, 13.829], [-1.259, -3.852, 13.796], [9.396, -3.66, 13.874], [2.56, -7.5, 14.993], [-2.565, -7.474, 14.988], [2.647, -3.746, 14.964], [7.929, -7.471, 14.894], [7.944, -3.762, 14.893], [2.642, -5.638, 15.015], [-2.65, -5.572, 15.162], [2.646, -1.856, 15.0], [7.938, -5.617, 14.607], [2.654, -9.401, 15.165], [1.98, -7.52, 16.68], [-2.029, -7.468, 16.686], [2.636, -3.742, 16.728], [-2.572, -3.379, 16.634], [7.812, -4.123, 16.625], [3.984, -8.984, 18.726], [10.541, -15.961, 18.708], [6.464, -9.876, 18.725], [2.521, -13.116, 17.967], [9.174, -10.847, 18.477], [5.214, -14.123, 18.712], [11.868, -11.741, 18.436], [7.874, -15.031, 18.639], [4.543, -11.583, 18.835], [0.621, -14.761, 18.827], [7.166, -12.468, 18.853], [3.232, -15.763, 18.859], [9.886, -13.397, 18.833], [5.868, -16.668, 18.831], [12.508, -14.303, 18.866], [8.578, -17.599, 18.855], [3.24, -11.064, 21.078], [9.849, -18.086, 21.08], [5.879, -12.018, 21.083], [1.92, -15.298, 21.079], [8.534, -12.942, 21.065], [4.559, -16.212, 21.073], [11.173, -13.897, 21.082], [7.199, -17.162, 21.07], [5.224, -9.413, 21.02], [1.279, -12.709, 20.939], [7.885, -10.372, 20.934], [3.877, -13.617, 20.934], [10.512, -11.297, 20.826], [6.553, -14.572, 20.968], [13.137, -12.216, 20.932], [9.182, -15.49, 20.963], [4.047, -8.531, 23.253], [10.659, -15.544, 23.253], [6.692, -9.466, 23.253], [2.725, -12.738, 23.253], [9.337, -10.401, 23.253], [5.37, -13.674, 23.253], [11.982, -11.336, 23.253], [8.015, -14.609, 23.253], [4.709, -11.102, 23.253], [0.741, -14.375, 23.253], [7.353, -12.037, 23.253], [3.386, -15.31, 23.253], [9.998, -12.972, 23.253], [6.031, -16.245, 23.253], [12.643, -13.907, 23.253], [8.676, -17.18, 23.253], [3.527, -10.186, 25.469], [10.139, -17.199, 25.469], [6.172, -11.121, 25.469], [2.205, -14.394, 25.469], [8.817, -12.056, 25.469], [4.85, -15.329, 25.469], [11.462, -12.991, 25.469], [7.494, -16.264, 25.469], [5.511, -8.55, 25.469], [1.544, -11.822, 25.469], [8.156, -9.485, 25.469], [4.188, -12.758, 25.469], [10.8, -10.42, 25.469], [6.833, -13.693, 25.469], [13.445, -11.355, 25.469], [9.478, -14.628, 25.469]]}, "notes_on_the_results": {"warnings": ["The film wasn't laid on the reconstruction whose surface energy is given, but on a costlier one. On the lower one its height, its structure and any barrier could differ a good deal."], "why_null": "Values of work_of_adhesion_J_per_m2, work_to_part_J_per_m2, work_to_part_before_sides_relax_J_per_m2, work_to_part_by_PET_MAD_J_per_m2, given_back_as_sides_relax_J_per_m2 and contact_angle_degrees that aren't known to be sound are left out."}, "run_times": ["search of a film's placings with PET-MAD (144 atoms): 185 s on 16 vCPUs (Intel Xeon).", "r²SCAN+rVV10 relaxation of a slab, 5 runs (64 to 144 atoms): 52 to 856 s each on 16 vCPUs (AMD EPYC, Intel Xeon)."]}